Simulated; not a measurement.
{"formula": "Rb2KNiF6", "space_group": "I4/mmm", "property": "surface energy and band edges", "of": {"face": "(1 0 1)", "termination": "half a plane of K, with Rb at 1.26 Å beneath it as cut"}, "method": {"name": "r²SCAN+U (U = 2.4 eV on Ni) on a slab", "program": "dft", "known_error": "Magnets with a gap are untested, and on ten faces of other crystals ionisation energies were on average 0.8 eV too low in r²SCAN and 0.4 eV off in HSE06, and up to 1.7 and 1.1 too low. No slab in those tests had a U."}, "notes": ["The slab was started in the crystal's magnetic order, and no other was tried at the face.", "The moments are sizes, for each element's outermost atoms, however deep those lie. Each is within a sphere whose radius is about 0.4 of its atom's shortest bond, so a change in that bond at the face changes the value by that alone.", "The cut leaves half of one plane on each side, and a face that ends in a whole plane can have very different values.", "The cut breaks 18.2 Rb–F (3.08 to 3.14 Å) and 9.1 K–F (2.49 Å) bonds per nm², for the two new faces together.", "The slab is bare and stoichiometric. A learned potential (PET-OMat) chose its cut and starting positions, from which r²SCAN+U relaxed it, with its middle held. A reconstruction may have been missed.", "The remaining notes are on the crystal's structure and ground state.", "In our tests on five chlorides and bromides, the gap in r²SCAN with a U was up to 1.5 eV too narrow. We have tested no fluoride, whose gap may be several eV too narrow.", "r²SCAN+U can choose the wrong magnetic order, or give one to a crystal that really has none.", "With a U, an order of the d orbitals can distort a crystal far more than it really does."], "caution": "Some of these results are doubtful; see the notes after them.", "values": {"surface_energy_J_per_m2": 0.37, "ionisation_energy_eV": 4.76, "electron_affinity_eV": 3.61, "gap_at_face_eV": 1.15, "tensile_surface_stress_averaged_over_directions_N_per_m": 0.5, "outer_atoms_move_out_from_slab_middle_A": {"K": 0.05}, "moment_within_spheres_of_topmost_atoms_μB": {"Ni": 0.92}, "their_moment_within_spheres_in_the_crystal_μB": {"Ni": 0.89}}, "structure": {"cell": {"a": 6.234, "c": 8.538}, "sites": [["Rb", "4d", 0, 0.5, 0.25], ["K", "2a", 0, 0, 0], ["Ni", "2b", 0, 0, 0.5], ["F", "4e", 0, 0, 0.2912], ["F", "8h", 0.2823, 0.2823, 0]], "relaxed_in": "r²SCAN+U (U = 2.4 eV on Ni)", "starting_structure": "a calculated one from the Materials Project", "slab": {"atoms": 80, "thickness_A": 20.1, "surface_cell": {"a": 6.14, "b": 10.74, "gamma": 88.9}}}, "ground_state": {"method": "r²SCAN+U", "program": "dft", "energy_above_hull_meV_per_atom": 0, "magnetic_order": "ferromagnetic", "kind_of_order_is_decided_in_this_method": false}, "notes_on_the_results": {"notes": ["A calculation of the band edges in HSE06 failed.", "In the slab's middle, the orbitals that have a U started from the crystal's own filling. Near its faces they went on from a thinner slab's, which had started from that too. The free atoms were slightly shaken. Some or all of the outer Ni ions ended in another filling than the crystal's. The outer ions' other fillings weren't searched, and one may lie lower.", "The remaining notes are on the crystal's structure and ground state.", "The crystal's relaxation began in space group Fm-3m with 10 atoms in the primitive cell, and didn't keep that symmetry.", "The magnetic order is undecided, since the lowest states are too close to rank with confidence."]}, "run_times": {"this_property": ["The learned potential PET-OMat, first guess at the structure, which DFT may not use (10 atoms): 16 s on 4 vCPUs (AMD EPYC).", "The learned potential PET-OMat, screening and relaxations of candidate slabs, 2 runs (at most 96 atoms): 2.4 min (1 face) and 6.0 min (12 faces) on 16 vCPUs (Intel Xeon).", "r²SCAN+U relaxation in a fixed cell, 3 runs (spin-polarised): from 77 s (20 atoms, 40 k-points, 10 steps) to 6.6 min (60 atoms, 6 k-points, cell with vacuum, 11 steps) on 16 vCPUs (Intel Xeon), summing to 13 min.", "r²SCAN+U single point, 4 runs (spin-polarised): from 20 s (20 atoms, 40 k-points) to 3.8 min (80 atoms, 8 k-points, cell with vacuum) on 16 vCPUs (Intel Xeon), summing to 7.4 min.", "r²SCAN+U single point with band energies (80 atoms, 8 k-points, bands at 17 k-points, spin-polarised, cell with vacuum): 6.5 min on 16 vCPUs (Intel Xeon).", "r²SCAN+U single point with band energies (10 atoms, 75 k-points, bands at 1 k-point, spin-polarised): 10 s on 4 vCPUs (Intel Xeon).", "HSE06 single point with band energies (10 atoms, 75 k-points, bands at 5 k-points, spin-polarised): 29 s on 16 vCPUs (Intel Xeon).", "HSE06 single point, unfinished (60 atoms, 4 k-points, spin-polarised, cell with vacuum): 7.5 h on 16 vCPUs (Intel Xeon).", "Together these used 130 vCPU-hours."]}}